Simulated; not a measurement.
{"formula": "MnCoAs2", "space_group": "P-3m1", "property": "plasma frequency and Fermi velocity", "method": {"name": "r²SCAN", "program": "The DFT code and BoltzTraP2 26.3.1", "known_error": "In our tests on 28 metals, its plasma frequencies missed the measured ones by 13% in the median and were mostly too high, most of all in the magnets Fe and FeSn, at 1.7 and 2.6 times the measured."}, "notes": ["BoltzTraP2 interpolated the bands from 861 irreducible k-points. The sums over the Fermi surface are at 300 K, without spin–orbit coupling. The plasma frequency is Drude's, unscreened. All electrons are taken to have one mean free path λ, which isn't calculated. Correlations that make electrons heavier are left out.", "These are the figures of the magnetic order that is given, and can change much with that order.", "The remaining notes are on the crystal's structure and ground state.", "r²SCAN puts the magnetic metals Cr, Fe and Co too low in energy beside many of their compounds, so one that has been made can seem unstable, most of all where that element is among its competing phases.", "r²SCAN can give a metal moments that are too large, or that the real one lacks, and can choose the wrong order."], "caution": "The crystal's structure or ground state is in some doubt; see the notes after the results.", "values": {"plasma_frequency_eV": 4.85, "rms_fermi_velocity_1e5_m_per_s": 6.67, "resistivity_times_mean_free_path_1e-16_ohm_m2": 14.6, "lowest_plasma_frequency_eV": 4.29, "highest_plasma_frequency_eV": 5.11, "resistivity_times_mean_free_path_along_best_axis_1e-16_ohm_m2": 13.2, "resistivity_times_mean_free_path_along_worst_axis_1e-16_ohm_m2": 18.5, "spin_polarisation_of_current_percent": 65}, "structure": {"cell": {"a": 3.702, "c": 5.206}, "sites": [["Mn", "1a", 0, 0, 0], ["Co", "1b", 0, 0, 0.5], ["As", "2d", "1/3", "2/3", 0.2851]], "relaxed_in": "r²SCAN", "starting_structure": "a calculated one from the Open Quantum Materials Database"}, "ground_state": {"method": "r²SCAN", "program": "dft", "energy_above_hull_meV_per_atom": 3, "magnetic_order": "ferromagnetic"}, "notes_on_the_results": {"notes": ["The plasma frequency is 5.11 eV in the ab plane and 4.29 along c, with a root mean square of 4.85.", "The resistivity times λ is 13.2 × 10⁻¹⁶ Ω m² in the ab plane and 18.5 along c, with a harmonic mean of 14.6.", "The mean plasma frequency is 4.40 eV for the majority spin and 2.04 eV for the minority spin, which add in squares. In these sums the two spins have 0.24 and 0.08 states per eV and atom, with root-mean-square velocities of 6.94 and 5.70 × 10⁵ m/s. With one relaxation time, the current's spin polarisation is 65%, in favour of the majority spin.", "The remaining notes are on the crystal's structure and ground state.", "The crystal's relaxation moved far from the starting structure.", "The crystal's relaxation began in space group P2_1/m with 8 atoms in the primitive cell, and ended within 0.03 Å of the higher symmetry of space group P-3m1."]}, "run_times": {"this_property": ["r²SCAN single point with band energies, 3 runs (4 atoms, 3,456 k-points, spin-polarised): from 22 s (bands at 321 k-points) to 28 s (bands at 861 k-points) on 16 vCPUs (AMD EPYC), summing to 73 s.", "BoltzTraP2, band interpolation and Boltzmann transport, 2 runs (4 atoms, 8 bands): 16 s (321 irreducible k-points) and 19 s (861 irreducible k-points) on 4 vCPUs (Intel Xeon).", "Together these used 22 vCPU-minutes."]}}